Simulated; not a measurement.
{"material": "amorphous Y₀.₉Ga₀.₁O₁.₅ on Si", "family": "amorphous insulators on silicon, germanium and other cubic channels", "design": {"channel": "Si", "host": "Y", "guest": "Ga", "share": 0.1, "nitrogen": 0}, "what": "one periodic stack of amorphous Y₀.₉Ga₀.₁O₁.₅ and Si(001), with two interfaces", "formula": "Ga4Y40O82Si88", "method": "A stack is periodic, with two abrupt interfaces on Si(001), and has no native oxide, interlayer, hydrogen or fixed charge. The insulator has just enough extra anions to take the electrons of the faces' cut bonds. The insulator was melted and quenched between the faces by the learned potential PET-MAD, with every mass set to 25 u, under restraints that keep the channel whole, its back bonds free of anions, the anions apart and the film unpolarised. Then r²SCAN relaxed it for up to about eight steps at one k-point, with the channel's inner planes held, and lined up the two sides by the potentials at their atoms. The insulator's edges are medians over 6 cells of the glass alone, which PET-MAD quenched and r²SCAN relaxed. They are from PBE0 with 1/ε∞ of exact exchange, in one snapshot of PET-MAD's zero-point and 300 K vibrations. The channel's edges are HSE06's at r²SCAN's lattice, with the valence edge raised as spin–orbit coupling raises r²SCAN's. The code is our DFT code, but for the channel's lattice and spin–orbit shift and the glass's ε∞, which are VASP's.", "check_against_measurements": {"summary": "This method failed its check, against internal photoemission from one group on 12 channels and photoemission from seven groups on silicon. Between channels, a change in the insulator's conduction edge over the channel's valence edge was 0.68 eV off (root mean square), where 0.5 was allowed and predicting no change gives 0.70. A change of insulator was 0.69 eV off for electrons, against 0.64, and 0.87 for holes, against 0.92. Without silica, both were about twice as far off as predicting no change. Against internal photoemission, the conduction edges of insulators other than silica lay 0.5 eV too low on silicon, on average, and 0.5 eV too high on germanium. Barriers for holes were 0.7 eV too high on average, and Al₂O₃'s and HfO₂'s on silicon 0.9 to 2.3 eV too high. Nine of the alloy channels weren't compared, SiGe among them. The channel's gap, which the barrier for electrons subtracts, is unchecked, as are the density, the permittivity and the bonds.", "properties": {}}, "caveats": ["The potential feels no long-range field, and it sets where the ions near the interface end up, and so the interface's dipole. Melting eight pairs again in r²SCAN moved their mean barriers by up to 0.7 eV, and the standard errors leave that out.", "A stack has a gap if r²SCAN gives it over 0.3 eV at its one k-point. The others are averaged in, and the mean is unsound if they are the majority.", "By our own rule, a cell is partly crystallised if its cations' strongest Bragg peak is over half a perfect crystal's. Glassy ones have 0.15 to 0.4 of it, and some lie between.", "The hybrid's gaps of these glasses can miss those of real films by about 2 eV either way. Silica's is 9.9 eV against a measured 8.9 (Afanas'ev and Stesmans, 2000)."], "against_photoemission": "This very pair wasn't compared. In the check's Y₂O₃ on Si, the insulator's conduction edge over the channel's valence edge is 0.13 eV below the median of 2 series of measurements (whose values span 0.4 eV), and the barrier for holes is 0.14 eV below the median of 2 series of measurements (whose values span 0.8 eV). This design may miss by another amount.", "this_stack": {"electron_barrier_ev": 1.964, "hole_barrier_ev": 2.597, "r2scan_gap_at_one_k_point_ev": 1.247}, "mean_of_all_stacks": {"electron_barrier_ev": 1.651, "hole_barrier_ev": 2.909, "percent_with_a_gap": 100.0}, "partly_crystallised": false, "strongest_bragg_peak_of_the_cations": 0.344, "mean_atom_of_the_channel_faces": {"bonds_to_insulator_anions": 2.0, "bonds_to_insulator_cations": 0.0, "bonds_along_the_face": 0.0, "share_with_under_four_bonds": 0.0}, "largest_force_left_ev_angstrom": 0.045, "quench_ps": 13.8, "structure_from_learned_potential": {"lattice_angstrom": [[10.88, 0.0, 0.0], [0.0, 10.88, 0.0], [0.0, 0.0, 31.093]], "sites_fractional": [["Si", 0.9721, 0.9769, 0.4398], ["Si", 0.2749, 0.2642, 0.4365], ["Si", 0.9829, 0.468, 0.4383], ["Si", 0.2611, 0.7704, 0.4413], ["Si", 0.4771, 0.9781, 0.4382], ["Si", 0.7598, 0.2709, 0.4365], ["Si", 0.4792, 0.4757, 0.4379], ["Si", 0.7527, 0.7754, 0.4387], ["Si", 0.126, 0.3681, 0.3935], ["Si", 0.3769, 0.1223, 0.3936], ["Si", 0.1212, 0.8761, 0.3956], ["Si", 0.3688, 0.6234, 0.3973], ["Si", 0.62, 0.3748, 0.3924], ["Si", 0.8695, 0.1223, 0.3961], ["Si", 0.6186, 0.8764, 0.3923], ["Si", 0.8727, 0.6251, 0.3992], ["Si", 0.9979, 0.2447, 0.3506], ["Si", 0.2468, 0.9996, 0.3506], ["Si", 0.9985, 0.7467, 0.352], ["Si", 0.2468, 0.501, 0.3508], ["Si", 0.5003, 0.2464, 0.3493], ["Si", 0.747, 0.0012, 0.35], ["Si", 0.4954, 0.7449, 0.3507], ["Si", 0.7502, 0.5028, 0.3513], ["Si", 0.125, 0.125, 0.3062], ["Si", 0.375, 0.375, 0.3062], ["Si", 0.125, 0.625, 0.3062], ["Si", 0.375, 0.875, 0.3062], ["Si", 0.625, 0.125, 0.3062], ["Si", 0.875, 0.375, 0.3062], ["Si", 0.625, 0.625, 0.3062], ["Si", 0.875, 0.875, 0.3062], ["Si", 0.0, 0.0, 0.2624], ["Si", 0.25, 0.25, 0.2624], ["Si", 0.0, 0.5, 0.2624], ["Si", 0.25, 0.75, 0.2624], ["Si", 0.5, 0.0, 0.2624], ["Si", 0.75, 0.25, 0.2624], ["Si", 0.5, 0.5, 0.2624], ["Si", 0.75, 0.75, 0.2624], ["Si", 0.125, 0.375, 0.2187], ["Si", 0.375, 0.125, 0.2187], ["Si", 0.125, 0.875, 0.2187], ["Si", 0.375, 0.625, 0.2187], ["Si", 0.625, 0.375, 0.2187], ["Si", 0.875, 0.125, 0.2187], ["Si", 0.625, 0.875, 0.2187], ["Si", 0.875, 0.625, 0.2187], ["Si", 0.0, 0.25, 0.175], ["Si", 0.25, 0.0, 0.175], ["Si", 0.0, 0.75, 0.175], ["Si", 0.25, 0.5, 0.175], ["Si", 0.5, 0.25, 0.175], ["Si", 0.75, 0.0, 0.175], ["Si", 0.5, 0.75, 0.175], ["Si", 0.75, 0.5, 0.175], ["Si", 0.125, 0.125, 0.1312], ["Si", 0.375, 0.375, 0.1312], ["Si", 0.125, 0.625, 0.1312], ["Si", 0.375, 0.875, 0.1312], ["Si", 0.625, 0.125, 0.1312], ["Si", 0.875, 0.375, 0.1312], ["Si", 0.625, 0.625, 0.1312], ["Si", 0.875, 0.875, 0.1312], ["Si", 0.9983, 0.0041, 0.0868], ["Si", 0.2541, 0.2475, 0.0889], ["Si", 0.0042, 0.4974, 0.0865], ["Si", 0.2548, 0.7478, 0.0859], ["Si", 0.5045, 0.9974, 0.0861], ["Si", 0.7535, 0.2492, 0.0836], ["Si", 0.5055, 0.4978, 0.0864], ["Si", 0.7525, 0.7489, 0.0889], ["Si", 0.1343, 0.3698, 0.044], ["Si", 0.3858, 0.1342, 0.0443], ["Si", 0.132, 0.8841, 0.0449], ["Si", 0.3863, 0.6239, 0.041], ["Si", 0.6333, 0.3813, 0.0392], ["Si", 0.8814, 0.1249, 0.0374], ["Si", 0.6355, 0.8719, 0.0431], ["Si", 0.8824, 0.6321, 0.045], ["Si", 0.0347, 0.234, 0.9957], ["Si", 0.2445, 0.0277, 0.0026], ["Si", 0.9905, 0.777, 0.0025], ["Si", 0.2762, 0.4751, 0.0005], ["Si", 0.4882, 0.273, 0.9963], ["Si", 0.7728, 0.9735, 0.9956], ["Si", 0.5356, 0.7313, 0.9969], ["Si", 0.7481, 0.5307, 0.9982], ["O", 0.8002, 0.4157, 0.8643], ["Y", 0.0265, 0.0306, 0.8069], ["Y", 0.843, 0.0138, 0.7104], ["O", 0.7287, 0.7374, 0.7394], ["Ga", 0.5472, 0.8344, 0.8336], ["O", 0.5331, 0.9305, 0.7805], ["O", 0.7283, 0.0344, 0.5466], ["O", 0.1868, 0.1523, 0.8352], ["O", 0.1314, 0.106, 0.5679], ["O", 0.6818, 0.7605, 0.4845], ["O", 0.3993, 0.8874, 0.8642], ["O", 0.7343, 0.4031, 0.7563], ["O", 0.4049, 0.4208, 0.6142], ["Y", 0.2167, 0.7773, 0.8347], ["Y", 0.8418, 0.7538, 0.7989], ["Y", 0.7654, 0.3161, 0.6937], ["Y", 0.3314, 0.7435, 0.6127], ["O", 0.3878, 0.1357, 0.8858], ["Y", 0.7242, 0.5795, 0.8921], ["Y", 0.1962, 0.3524, 0.8226], ["O", 0.3445, 0.8964, 0.5633], ["Y", 0.9076, 0.247, 0.8867], ["O", 0.6456, 0.4571, 0.5692], ["O", 0.3781, 0.3732, 0.9828], ["O", 0.3729, 0.3723, 0.4533], ["O", 0.8743, 0.6221, 0.5372], ["O", 0.6064, 0.2455, 0.8339], ["Y", 0.2709, 0.748, 0.9411], ["O", 0.0253, 0.0246, 0.4846], ["O", 0.9541, 0.452, 0.691], ["Ga", 0.363, 0.634, 0.7672], ["Y", 0.7026, 0.0833, 0.8053], ["Y", 0.2015, 0.4355, 0.6236], ["O", 0.6428, 0.632, 0.9809], ["O", 0.5361, 0.5224, 0.4824], ["O", 0.5419, 0.3049, 0.6894], ["O", 0.7106, 0.244, 0.4849], ["O", 0.6831, 0.7281, 0.8436], ["O", 0.0401, 0.4747, 0.4866], ["Y", 0.9454, 0.1661, 0.6137], ["Y", 0.0975, 0.5515, 0.73], ["Y", 0.1957, 0.897, 0.7176], ["O", 0.8863, 0.1908, 0.8195], ["O", 0.886, 0.9718, 0.6346], ["O", 0.2055, 0.5396, 0.961], ["Y", 0.1121, 0.217, 0.7094], ["Y", 0.6573, 0.6302, 0.6084], ["Ga", 0.6189, 0.1356, 0.5185], ["O", 0.9285, 0.5874, 0.7728], ["O", 0.5383, 0.2137, 0.9521], ["O", 0.9138, 0.6588, 0.89], ["O", 0.308, 0.9714, 0.9594], ["O", 0.8309, 0.6991, 0.6365], ["O", 0.0863, 0.3508, 0.7651], ["O", 0.5347, 0.0172, 0.4846], ["O", 0.4978, 0.6913, 0.6536], ["Y", 0.5037, 0.3052, 0.8871], ["Y", 0.5018, 0.8083, 0.5248], ["O", 0.2199, 0.4307, 0.5496], ["O", 0.2119, 0.5957, 0.7897], ["Y", 0.674, 0.9947, 0.6161], ["O", 0.1957, 0.7411, 0.4875], ["O", 0.0442, 0.7432, 0.7008], ["O", 0.7011, 0.1474, 0.7355], ["O", 0.4363, 0.6885, 0.8187], ["Y", 0.2798, 0.0722, 0.623], ["O", 0.0477, 0.0364, 0.7348], ["Y", 0.5156, 0.9923, 0.9189], ["Y", 0.3731, 0.0539, 0.815], ["Y", 0.8258, 0.6053, 0.6993], ["Y", 0.8037, 0.434, 0.5276], ["O", 0.2209, 0.1951, 0.4776], ["O", 0.1537, 0.6372, 0.6034], ["O", 0.2874, 0.0781, 0.6948], ["O", 0.8614, 0.3793, 0.4506], ["O", 0.0567, 0.7267, 0.9588], ["O", 0.9964, 0.3028, 0.9516], ["Y", 0.0201, 0.519, 0.9245], ["Y", 0.0819, 0.6238, 0.5354], ["O", 0.225, 0.9326, 0.7899], ["Y", 0.5679, 0.2884, 0.6123], ["O", 0.7014, 0.0043, 0.9524], ["O", 0.9936, 0.0592, 0.8911], ["O", 0.8675, 0.8698, 0.4555], ["O", 0.6513, 0.8155, 0.574], ["Y", 0.0088, 0.7928, 0.6319], ["O", 0.6783, 0.4975, 0.6642], ["O", 0.4766, 0.7903, 0.9536], ["O", 0.255, 0.4912, 0.6876], ["O", 0.7401, 0.1968, 0.6276], ["O", 0.5326, 0.5106, 0.8959], ["O", 0.9352, 0.3161, 0.561], ["O", 0.0519, 0.3884, 0.8687], ["O", 0.3899, 0.4086, 0.835], ["Y", 0.1088, 0.2803, 0.5266], ["O", 0.6265, 0.9781, 0.861], ["O", 0.5146, 0.2437, 0.5453], ["O", 0.926, 0.1898, 0.6846], ["O", 0.4766, 0.5254, 0.7487], ["O", 0.1462, 0.2422, 0.6391], ["O", 0.351, 0.7623, 0.7286], ["O", 0.2044, 0.8874, 0.642], ["Y", 0.4999, 0.1163, 0.7053], ["O", 0.6337, 0.9537, 0.6845], ["Y", 0.9655, 0.8515, 0.902], ["Y", 0.823, 0.8329, 0.5335], ["Y", 0.1957, 0.0721, 0.904], ["Y", 0.8869, 0.4027, 0.7987], ["O", 0.8224, 0.4979, 0.9546], ["Y", 0.4364, 0.451, 0.5404], ["Y", 0.4633, 0.4956, 0.6802], ["O", 0.4248, 0.1923, 0.7671], ["O", 0.0234, 0.8251, 0.5553], ["O", 0.4421, 0.6507, 0.5603], ["O", 0.0099, 0.8376, 0.8322], ["O", 0.4843, 0.1014, 0.6289], ["O", 0.8881, 0.8755, 0.9808], ["Ga", 0.4108, 0.5658, 0.8605], ["Y", 0.556, 0.8033, 0.7197], ["O", 0.1652, 0.8703, 0.8986], ["Y", 0.544, 0.3515, 0.7771], ["Y", 0.1638, 0.9457, 0.528], ["O", 0.1415, 0.127, 0.9799], ["O", 0.3767, 0.8685, 0.4565], ["O", 0.2721, 0.6348, 0.8847], ["O", 0.842, 0.9535, 0.7796]]}, "structure_after_r2scan": {"lattice_angstrom": [[10.88, 0.0, 0.0], [0.0, 10.88, 0.0], [0.0, 0.0, 31.093]], "sites_fractional": [["Si", 0.9707, 0.98, 0.4403], ["Si", 0.2759, 0.2668, 0.4368], ["Si", 0.9798, 0.4654, 0.4385], ["Si", 0.2548, 0.7707, 0.4397], ["Si", 0.476, 0.9731, 0.4385], ["Si", 0.7544, 0.2714, 0.437], ["Si", 0.4662, 0.4905, 0.4388], ["Si", 0.7553, 0.7755, 0.4378], ["Si", 0.1238, 0.3672, 0.3938], ["Si", 0.378, 0.123, 0.3946], ["Si", 0.1178, 0.8805, 0.3953], ["Si", 0.3602, 0.6267, 0.3946], ["Si", 0.6151, 0.383, 0.3952], ["Si", 0.8661, 0.1238, 0.3964], ["Si", 0.6182, 0.875, 0.3922], ["Si", 0.8742, 0.6251, 0.3993], ["Si", 0.9968, 0.2439, 0.3505], ["Si", 0.2479, 0.0012, 0.3507], ["Si", 0.9987, 0.7472, 0.3517], ["Si", 0.2436, 0.4979, 0.3498], ["Si", 0.5014, 0.249, 0.3502], ["Si", 0.7463, 0.0005, 0.3498], ["Si", 0.4949, 0.745, 0.3501], ["Si", 0.7497, 0.5025, 0.3518], ["Si", 0.125, 0.125, 0.3062], ["Si", 0.375, 0.375, 0.3062], ["Si", 0.125, 0.625, 0.3062], ["Si", 0.375, 0.875, 0.3062], ["Si", 0.625, 0.125, 0.3062], ["Si", 0.875, 0.375, 0.3062], ["Si", 0.625, 0.625, 0.3062], ["Si", 0.875, 0.875, 0.3062], ["Si", 0.0, 0.0, 0.2624], ["Si", 0.25, 0.25, 0.2624], ["Si", 0.0, 0.5, 0.2624], ["Si", 0.25, 0.75, 0.2624], ["Si", 0.5, 0.0, 0.2624], ["Si", 0.75, 0.25, 0.2624], ["Si", 0.5, 0.5, 0.2624], ["Si", 0.75, 0.75, 0.2624], ["Si", 0.125, 0.375, 0.2187], ["Si", 0.375, 0.125, 0.2187], ["Si", 0.125, 0.875, 0.2187], ["Si", 0.375, 0.625, 0.2187], ["Si", 0.625, 0.375, 0.2187], ["Si", 0.875, 0.125, 0.2187], ["Si", 0.625, 0.875, 0.2187], ["Si", 0.875, 0.625, 0.2187], ["Si", 0.0, 0.25, 0.175], ["Si", 0.25, 0.0, 0.175], ["Si", 0.0, 0.75, 0.175], ["Si", 0.25, 0.5, 0.175], ["Si", 0.5, 0.25, 0.175], ["Si", 0.75, 0.0, 0.175], ["Si", 0.5, 0.75, 0.175], ["Si", 0.75, 0.5, 0.175], ["Si", 0.125, 0.125, 0.1312], ["Si", 0.375, 0.375, 0.1312], ["Si", 0.125, 0.625, 0.1312], ["Si", 0.375, 0.875, 0.1312], ["Si", 0.625, 0.125, 0.1312], ["Si", 0.875, 0.375, 0.1312], ["Si", 0.625, 0.625, 0.1312], ["Si", 0.875, 0.875, 0.1312], ["Si", 0.9972, 0.0041, 0.0869], ["Si", 0.2529, 0.2477, 0.0888], ["Si", 0.0032, 0.4975, 0.0867], ["Si", 0.2538, 0.7479, 0.086], ["Si", 0.5034, 0.9975, 0.0863], ["Si", 0.7525, 0.2489, 0.0838], ["Si", 0.5045, 0.4975, 0.0865], ["Si", 0.7515, 0.7491, 0.0889], ["Si", 0.1304, 0.3689, 0.0441], ["Si", 0.3831, 0.1318, 0.0441], ["Si", 0.1288, 0.8821, 0.0448], ["Si", 0.3823, 0.6219, 0.0413], ["Si", 0.6302, 0.3788, 0.0391], ["Si", 0.8771, 0.1228, 0.0373], ["Si", 0.6311, 0.87, 0.0433], ["Si", 0.8799, 0.6299, 0.0451], ["Si", 0.0306, 0.2319, 0.9964], ["Si", 0.2402, 0.0259, 0.0027], ["Si", 0.9862, 0.7751, 0.0026], ["Si", 0.2724, 0.4731, 0.0007], ["Si", 0.4833, 0.2713, 0.9962], ["Si", 0.7674, 0.9702, 0.9957], ["Si", 0.5308, 0.7284, 0.9976], ["Si", 0.7437, 0.5294, 0.9987], ["O", 0.7935, 0.4112, 0.8646], ["Y", 0.0168, 0.0231, 0.8071], ["Y", 0.8286, 0.9985, 0.7108], ["O", 0.7224, 0.7318, 0.7386], ["Ga", 0.537, 0.8276, 0.8342], ["O", 0.5238, 0.9208, 0.7808], ["O", 0.7274, 0.0263, 0.5477], ["O", 0.1777, 0.1452, 0.8351], ["O", 0.1285, 0.0934, 0.5683], ["O", 0.6836, 0.7526, 0.4831], ["O", 0.3905, 0.8782, 0.8654], ["O", 0.7244, 0.3978, 0.7547], ["O", 0.3921, 0.4018, 0.6146], ["Y", 0.2054, 0.7687, 0.8344], ["Y", 0.8323, 0.7462, 0.7989], ["Y", 0.7526, 0.3003, 0.6935], ["Y", 0.3215, 0.733, 0.6137], ["O", 0.3798, 0.1307, 0.8855], ["Y", 0.7176, 0.574, 0.893], ["Y", 0.1867, 0.3452, 0.8226], ["O", 0.3358, 0.8664, 0.56], ["Y", 0.9, 0.2421, 0.8872], ["O", 0.6364, 0.4442, 0.5678], ["O", 0.3741, 0.3716, 0.9824], ["O", 0.3722, 0.3766, 0.4544], ["O", 0.8685, 0.6102, 0.5386], ["O", 0.6016, 0.2441, 0.833], ["Y", 0.2657, 0.7451, 0.9401], ["O", 0.0285, 0.0278, 0.4846], ["O", 0.9434, 0.439, 0.6919], ["Ga", 0.3522, 0.6269, 0.7666], ["Y", 0.6928, 0.0775, 0.8058], ["Y", 0.1875, 0.4234, 0.6231], ["O", 0.639, 0.6306, 0.9809], ["O", 0.4968, 0.5565, 0.4843], ["O", 0.5293, 0.2935, 0.6912], ["O", 0.707, 0.2393, 0.4854], ["O", 0.6742, 0.7232, 0.8442], ["O", 0.0389, 0.4698, 0.4865], ["Y", 0.931, 0.1502, 0.6137], ["Y", 0.0857, 0.5434, 0.7295], ["Y", 0.1838, 0.8889, 0.7176], ["O", 0.8776, 0.1847, 0.8199], ["O", 0.8721, 0.9558, 0.634], ["O", 0.2009, 0.5367, 0.9611], ["Y", 0.0954, 0.2081, 0.7098], ["Y", 0.6452, 0.6173, 0.6084], ["Ga", 0.6166, 0.1253, 0.5183], ["O", 0.9164, 0.5786, 0.7722], ["O", 0.5322, 0.2109, 0.9519], ["O", 0.9072, 0.6528, 0.8905], ["O", 0.301, 0.9693, 0.959], ["O", 0.8189, 0.6837, 0.6383], ["O", 0.0751, 0.3427, 0.7654], ["O", 0.5347, 0.0082, 0.4848], ["O", 0.491, 0.6802, 0.6551], ["Y", 0.4972, 0.2995, 0.8863], ["Y", 0.4911, 0.7677, 0.5214], ["O", 0.2114, 0.4155, 0.5506], ["O", 0.2008, 0.5886, 0.7889], ["Y", 0.6583, 0.9803, 0.6157], ["O", 0.1913, 0.7357, 0.4859], ["O", 0.0385, 0.7351, 0.7009], ["O", 0.6901, 0.1367, 0.736], ["O", 0.4264, 0.6816, 0.8179], ["Y", 0.2665, 0.067, 0.625], ["O", 0.0348, 0.0264, 0.7352], ["Y", 0.5069, 0.9885, 0.92], ["Y", 0.3636, 0.0446, 0.816], ["Y", 0.808, 0.5863, 0.7007], ["Y", 0.8015, 0.422, 0.5298], ["O", 0.2252, 0.1981, 0.4784], ["O", 0.1432, 0.6272, 0.6033], ["O", 0.2741, 0.0717, 0.696], ["O", 0.8571, 0.3785, 0.4514], ["O", 0.0516, 0.7245, 0.9588], ["O", 0.9909, 0.2988, 0.9519], ["Y", 0.0145, 0.5136, 0.925], ["Y", 0.0738, 0.6173, 0.5352], ["O", 0.2143, 0.925, 0.7904], ["Y", 0.5578, 0.2767, 0.6122], ["O", 0.6946, 0.9993, 0.9524], ["O", 0.9851, 0.0536, 0.8916], ["O", 0.8663, 0.8726, 0.4559], ["O", 0.6392, 0.8011, 0.572], ["Y", 0.9964, 0.7785, 0.6323], ["O", 0.6648, 0.4787, 0.6623], ["O", 0.4699, 0.7872, 0.9545], ["O", 0.2433, 0.4839, 0.6865], ["O", 0.727, 0.1812, 0.628], ["O", 0.5258, 0.5051, 0.8949], ["O", 0.9294, 0.302, 0.5621], ["O", 0.0451, 0.3811, 0.8691], ["O", 0.3804, 0.4017, 0.8347], ["Y", 0.1021, 0.2626, 0.5268], ["O", 0.6135, 0.9749, 0.8611], ["O", 0.5094, 0.2316, 0.5451], ["O", 0.9115, 0.1742, 0.6844], ["O", 0.4654, 0.5178, 0.7479], ["O", 0.1307, 0.231, 0.6398], ["O", 0.34, 0.7558, 0.7284], ["O", 0.194, 0.8807, 0.6416], ["Y", 0.4881, 0.1044, 0.7063], ["O", 0.6216, 0.9435, 0.6847], ["Y", 0.9583, 0.8463, 0.9022], ["Y", 0.8122, 0.8267, 0.5342], ["Y", 0.1868, 0.0676, 0.9041], ["Y", 0.8759, 0.3936, 0.7985], ["O", 0.8165, 0.4937, 0.955], ["Y", 0.4234, 0.436, 0.5408], ["Y", 0.4506, 0.4838, 0.6796], ["O", 0.4193, 0.1801, 0.7684], ["O", 0.0139, 0.8157, 0.5547], ["O", 0.4368, 0.6282, 0.5659], ["O", 0.0001, 0.83, 0.8322], ["O", 0.4722, 0.0894, 0.6293], ["O", 0.8824, 0.8724, 0.9811], ["Ga", 0.4027, 0.5594, 0.8598], ["Y", 0.5458, 0.7925, 0.7203], ["O", 0.1572, 0.866, 0.8978], ["Y", 0.5341, 0.343, 0.7757], ["Y", 0.1589, 0.9314, 0.5287], ["O", 0.1375, 0.1259, 0.9805], ["O", 0.3747, 0.8624, 0.455], ["O", 0.2639, 0.6283, 0.8843], ["O", 0.8309, 0.9462, 0.7807]]}, "definitions": "The barrier for holes is the channel's valence edge less the insulator's, and that for electrons is the insulator's conduction edge less the channel's. By our own rule, the glass's valence edge passes over one filled level for every 20 anions, which in oxides usually puts it 0.2 to 0.7 eV under the highest, and with nitrogen can put it further. Its conduction edge passes over up to as many empty levels that are spread over fewer than ten atoms.", "run_times": ["r²SCAN and HSE06 on the channel's crystal in our DFT code (8 atoms): 26 s on 16 vCPUs (Intel Xeon).", "melt, quench and vibrations of the glass with PET-MAD, 6 runs (100 atoms): 735 to 2,559 s each on 4 vCPUs (AMD EPYC, Intel Xeon).", "r²SCAN relaxation of the glass in our DFT code, 6 runs (100 atoms): 115 to 402 s each on 16 vCPUs (AMD EPYC, Intel Xeon).", "levels of the glass in our DFT code, once with HSE06 and twice with dielectric-dependent PBE0, 6 runs (100 atoms): 218 to 368 s each on 16 vCPUs (AMD EPYC).", "melt and quench of the insulator on the channel with PET-MAD, 10 runs (214 atoms): 876 to 2,015 s each on 16 vCPUs (AMD EPYC).", "r²SCAN relaxation of the stack in our DFT code, 10 runs (214 atoms): 129 to 292 s each on 16 vCPUs (AMD EPYC, Intel Xeon)."]}